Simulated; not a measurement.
{"formula": "CrTaO4", "space_group": "I4_1md", "property": "refractive index and optical absorption", "method": {"name": "r²SCAN+U by independent particles, moved to HSE06's gap, without excitons, local fields, phonons or spin–orbit coupling", "program": "dft", "known_error": "We have no test on magnets, and in our tests on 54 other crystals with direct gaps over 1.2 eV, it missed the refractive index measured below the gap by 3% on average."}, "notes": ["In a magnet one shift for all transitions is crude, and those within an ion's own shell, which colour many such crystals, are missing.", "The onsets share the error of HSE06's gap. In our tests on 44 magnetic insulators of 3d metals, HSE06 missed the measured gap, mostly an edge of absorption, by 0.7 eV on average, and was usually too wide.", "The remaining notes are on the crystal's structure and ground state.", "In our tests on oxides, the gap in r²SCAN with a U missed measured ones by 0.5 eV on average, and was about as often too wide as too narrow.", "r²SCAN+U can choose the wrong magnetic order, or give one to a crystal that really has none."], "caution": "Some of these results are doubtful; see the notes after them.", "values": {"refractive_index_at_long_wavelengths": 2.2, "electronic_permittivity": 4.82, "refractive_index_at_589_nm": 2.26, "refractive_index_at_589_nm_by_polarisation": {"across c": 2.22, "along c": 2.33}, "birefringence_at_long_wavelengths": 0.106, "birefringence_at_589_nm": 0.111, "abbe_number": 28, "onset_of_direct_absorption_at_1_per_μm_eV": 4.37, "onset_above_band_gap_eV": 0.34, "onset_of_direct_absorption_at_10_per_μm_eV": 4.63, "direct_absorption_at_589_nm_per_μm": 0, "efficiency_of_an_ideal_solar_cell_0.5_μm_thick_by_direct_absorption_percent": 0.0}, "structure": {"cell": {"a": 6.583, "c": 6.034}, "sites": [["Cr", "4a", 0, 0, 0], ["Ta", "4a", 0, 0, 0.4897], ["O", "8b", 0, 0.1958, 0.7503], ["O", "8b", 0, 0.1982, 0.2559]], "relaxed_in": "r²SCAN+U (U = 1 eV on Cr)", "starting_structure": "a calculated one from the Materials Project"}, "ground_state": {"method": "r²SCAN+U", "program": "dft", "energy_above_hull_meV_per_atom": 0, "magnetic_order": "antiferromagnetic"}, "notes_on_the_results": {"notes": ["Every transition is moved up by 1.39 eV, which makes the least direct gap 4.06 eV, as in HSE06. The band gap in HSE06 is 4.03 eV, and without phonons nothing is absorbed between the two.", "The transition across r²SCAN+U's least direct gap is forbidden or nearly so: its Kane energy 2|p|²/m is under 0.01 eV. The first transition at that point whose mean Kane energy is 1 eV or more lies 2.25 eV higher.", "Direct absorption that is under 1 per μm, but can still matter in a thick piece, begins at the least direct gap of 4.06 eV.", "Some polarisation reaches 1 per μm at 4.31 eV, and at 4.46 eV all of them do, a spread of 0.15 eV. By axis, it is first reached at 4.37 eV across c and 4.36 eV along c.", "Up to 11 eV, the mean ε₂, smoothed, has a peak of 7.2 at 7.7 eV.", "The order of its spins splits polarisations that the given structure makes alike, so the spread of the onsets is unsure, and the birefringence may owe something to that order.", "The remaining notes are on the crystal's structure and ground state.", "Only estimates put some other structures of this formula higher, so one may still be lower. They rest partly on a stored DFT result in the DFT code's r²SCAN+U+rVV10, shifted by a fit to the scale of the DFT code's r²SCAN+U, and partly on a structure that a learned potential relaxed, and DFT didn't."]}, "run_times": {"this_property": ["HSE06 single point with band energies (24 atoms, 30 k-points, bands at 8 k-points, spin-polarised): 67 s on 16 vCPUs (AMD EPYC).", "r²SCAN+U single point with independent-particle optics, 2 runs (24 atoms, 180 k-points, spin-polarised): 89 s (1 k-point for the optics, 75 empty bands) and 25 min (102 empty bands) on 16 vCPUs (AMD EPYC).", "Together these used 7.2 vCPU-hours."]}}